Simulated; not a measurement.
{"series": "Core levels of the products of the adsorption of the compounds MI4 on bare W(110)", "what_changes": "the central atom M", "about": "These values are gathered from the members' own records, and the series may have further members that aren't given here. A pair of members is compared in the methods that have both. The methods disagree on it if two put it in opposite orders, each by more than any stated margin, and it's otherwise too close to tell if one is within that margin. Signs are counted likewise. A percentage is null where the mean size is within the margin. Agreement between methods doesn't show that they're right.", "quantities": [{"quantity": "shift of the named atom's line from the free molecule's, in eV", "methods_and_checks": ["Plane-wave PAW DFT in VASP 6.6.1, as the difference of total energies with and without a core hole, corrected on a surface for the hole's periodic images. Each functional takes the same structure, which r²SCAN+rVV10 in our DFT code relaxed, mostly from a learned potential's proposal. Each element's binding energies are tied to one measured line, so the functionals' agreement on their size shows little, and it's their changes between members that test them. The runs have a frozen core, and on our test molecules r²SCAN's 2p shifts of Al, Si, P and S were on average 6 to 7% larger than all-electron PySCF's, by up to 0.6 eV, and some metals' were off by as large a share or more. A small shift whose initial- and final-state parts nearly cancel can be off by a larger one. A member with unlike atoms of an element gives the sort that its note names. Unless the quantity names an element, that atom can be of another element from one member to the next, as the one that binds comes first. Outside metals each face has its own zero, its vacuum level, so a change of binding energy between faces includes that of their potentials, and spectra wouldn't show it as it stands. Members can differ in their site and coverage, and their own records have the known errors."], "members": [{"member": "SiI4", "note": "2p3/2 of Si, bonded to 4 W of the surface; counted from free SiI4's Si bonded to 4 I; its sort is unchecked against measurements", "r²SCAN": -5.88, "RPBE": -5.66, "PBEsol": -5.43}, {"member": "TiI4", "note": "The runs have no spin, and for such a Ti cases with and without spin compare poorly.", "RPBE": -4.03, "PBEsol": -3.83}]}, {"quantity": "I 3d5/2 binding energy from the Fermi level, in eV", "methods_and_checks": ["Plane-wave PAW DFT in VASP 6.6.1, as the difference of total energies with and without a core hole, corrected on a surface for the hole's periodic images. Each functional takes the same structure, which r²SCAN+rVV10 in our DFT code relaxed, mostly from a learned potential's proposal. Each element's binding energies are tied to one measured line, so the functionals' agreement on their size shows little, and it's their changes between members that test them. The runs have a frozen core, and on our test molecules r²SCAN's 2p shifts of Al, Si, P and S were on average 6 to 7% larger than all-electron PySCF's, by up to 0.6 eV, and some metals' were off by as large a share or more. A small shift whose initial- and final-state parts nearly cancel can be off by a larger one. A member with unlike atoms of an element gives the sort that its note names. Unless the quantity names an element, that atom can be of another element from one member to the next, as the one that binds comes first. Outside metals each face has its own zero, its vacuum level, so a change of binding energy between faces includes that of their potentials, and spectra wouldn't show it as it stands. Members can differ in their site and coverage, and their own records have the known errors."], "members": [{"member": "SiI4", "note": "3d5/2 of I, bonded to 3 W of the surface; its sort is unchecked against measurements", "r²SCAN": 620.1, "RPBE": 620.17, "PBEsol": 620.17}, {"member": "TiI4", "note": "3d5/2 of I, bonded to 3 W of the surface; its sort is unchecked against measurements", "r²SCAN": 620.44, "RPBE": 620.46, "PBEsol": 620.45}], "agreement": {"margin": 0.1, "all methods": {"on_each_member's_sign": {"agree": 2, "disagree": 0}, "on_each_pair's_order": {"agree": 1, "disagree": 0}}, "RPBE against r²SCAN": {"on_each_member's_sign": {"agree": 2, "disagree": 0}, "on_each_pair's_order": {"agree": 1, "disagree": 0}, "mean_difference": 0.045, "mean_absolute_difference_as_percent_of_the_mean_size": 0.0, "mean_absolute_difference_in_changes_between_members_as_percent_of_their_mean_size": 14.7}, "PBEsol against r²SCAN": {"on_each_member's_sign": {"agree": 2, "disagree": 0}, "on_each_pair's_order": {"agree": 1, "disagree": 0}, "mean_difference": 0.04, "mean_absolute_difference_as_percent_of_the_mean_size": 0.0, "mean_absolute_difference_in_changes_between_members_as_percent_of_their_mean_size": 17.6}}}, {"quantity": "shift from the substrate's own line, of a surface atom that the species has changed, in eV", "methods_and_checks": ["Plane-wave PAW DFT in VASP 6.6.1, as the difference of total energies with and without a core hole, corrected on a surface for the hole's periodic images. Each functional takes the same structure, which r²SCAN+rVV10 in our DFT code relaxed, mostly from a learned potential's proposal. Each element's binding energies are tied to one measured line, so the functionals' agreement on their size shows little, and it's their changes between members that test them. The runs have a frozen core, and on our test molecules r²SCAN's 2p shifts of Al, Si, P and S were on average 6 to 7% larger than all-electron PySCF's, by up to 0.6 eV, and some metals' were off by as large a share or more. A small shift whose initial- and final-state parts nearly cancel can be off by a larger one. A member with unlike atoms of an element gives the sort that its note names. Unless the quantity names an element, that atom can be of another element from one member to the next, as the one that binds comes first. Outside metals each face has its own zero, its vacuum level, so a change of binding energy between faces includes that of their potentials, and spectra wouldn't show it as it stands. Members can differ in their site and coverage, and their own records have the known errors."], "members": [{"member": "SiI4", "note": "4f7/2 of surface W bonded to 10 W, and to Si of the species; the mean of 1 at -0.39 and 1 at -0.13 in r²SCAN; its sort is unchecked against measurements", "r²SCAN": -0.26, "RPBE": -0.26, "PBEsol": -0.25}, {"member": "TiI4", "note": "4f7/2 of surface W bonded to 10 W, and to Ti and I of the species; its sort is unchecked against measurements", "r²SCAN": -0.29, "RPBE": -0.27, "PBEsol": -0.27}], "agreement": {"margin": 0.1, "all methods": {"on_each_member's_sign": {"agree": 2, "disagree": 0}, "on_each_pair's_order": {"agree": 0, "disagree": 0, "too_close_to_tell": 1}}, "RPBE against r²SCAN": {"on_each_member's_sign": {"agree": 2, "disagree": 0}, "on_each_pair's_order": {"agree": 0, "disagree": 0, "too_close_to_tell": 1}, "mean_difference": 0.01, "mean_absolute_difference_as_percent_of_the_mean_size": 3.6, "mean_absolute_difference_in_changes_between_members_as_percent_of_their_mean_size": null}, "PBEsol against r²SCAN": {"on_each_member's_sign": {"agree": 2, "disagree": 0}, "on_each_pair's_order": {"agree": 0, "disagree": 0, "too_close_to_tell": 1}, "mean_difference": 0.015, "mean_absolute_difference_as_percent_of_the_mean_size": 5.5, "mean_absolute_difference_in_changes_between_members_as_percent_of_their_mean_size": null}}}]}